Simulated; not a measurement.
{"formula": "Y2(CO3)3", "space_group": "I2_13", "property": "point defect", "of": {"defect": "Co on Y's site"}, "method": {"name": "r²SCAN supercell at one k-point, searched from several starting structures in PBEsol, relaxed in VASP, given its energies by single points in our DFT code, corrected for its size, and set against HSE06's band edges", "program": "VASP 6.6.1 for the supercells' structures, with our DFT code for their energies, our DFT code for the band edges and the permittivity, and pydefect 0.10.1 for the correction", "known_error": "Twenty-nine levels of Ti to Cu, nearly all in tetrahedral semiconductors, were 0.2 eV from measured ones on average, but both in gaps of over 3.5 eV were 0.8 too high; formation energies were 0.5 eV off for Schottky and Frenkel pairs, nearly all in halides, and a like calculation of neutral oxygen vacancies was 0.8 eV off. All those tests but the oxygen vacancies' had VASP's energies for the supercells, and not our DFT code's. The cells weren't relaxed again in our DFT code, which would usually change the energies only slightly. A capture's relaxation and emission peak are more sensitive to that."}, "notes": ["The remaining notes are on the crystal's structure and ground state.", "The gap in r²SCAN is typically 20 to 30% too narrow, by our tests."], "structure": {"cell": {"a": 9.12}, "sites": [["Y", "8a", 0.0281, 0.0281, 0.0281], ["C", "12b", 0.3371, 0, 0.25], ["O", "12b", 0.4778, 0, 0.25], ["O", "24c", 0.0032, 0.3723, 0.2694]], "relaxed_in": "r²SCAN", "starting_structure": "a guess, made by putting other elements into another crystal's structure, and relaxing or resizing it with learned potentials"}, "values": {"host_band_gap_eV": 7.73, "stable_charges": [3, 2, 1, 0, -1, -2], "further_charges_may_be_stable": true, "transition_levels": [{"charges": "+3/+2", "above_valence_band_eV": 0.18, "below_conduction_band_eV": 7.55}, {"charges": "+2/+1", "above_valence_band_eV": 0.87, "below_conduction_band_eV": 6.86}, {"charges": "+1/0", "above_valence_band_eV": 1.92, "below_conduction_band_eV": 5.81}, {"charges": "0/-1", "above_valence_band_eV": 2.78, "below_conduction_band_eV": 4.95}, {"charges": "-1/-2", "above_valence_band_eV": 6.42, "below_conduction_band_eV": 1.31}], "formation_energy_with_fermi_level_at_valence_band_top_eV": {"+4": null, "+3": -1.42, "+2": -1.24, "+1": -0.36, "0": 1.55, "-1": 4.33, "-2": 10.75}, "formation_energy_with_fermi_level_in_mid_gap_eV": 0.47, "growth_for_these_energies": {"favours_the_defect": "most", "chemical_potentials_from_elements_at_0_K_eV": {"Co": -1.72, "Y": -9.24}, "in_equilibrium_with": ["O₂ gas at 1000 K and 1 bar", "solid CO₂ from the Materials Project", "solid CoCO₃ from the Materials Project"]}, "unpaired_electrons": {"+3": 3, "+2": 2, "+1": 1, "0": 0, "-1": 3, "-2": 2}, "capture_of_a_carrier": {"charge_before": 1, "captures": "electron", "zero_phonon_line_eV": 5.81, "relaxation_energy_eV": 0.93, "mean_phonon_energy_meV": null, "huang_rhys_factor": null, "classical_barrier_to_nonradiative_capture_eV": null, "emission_peak_if_radiative_eV": 4.88, "emission_width_at_300_K_eV": 0.72}}, "ground_state": {"method": "r²SCAN", "program": "our DFT code", "energy_above_hull_meV_per_atom": 0, "magnetic_order": "none"}, "notes_on_the_results": {"notes": ["Charges from +4 to −2 were calculated, in a supercell of 112 atoms whose images lie 12.9 Å apart. There, at one mean-value k-point, away from Γ, VASP relaxed 40 defect structures with PBEsol, and then, with r²SCAN, the best at each charge that the defect held. A relaxation stops, often at its first step in the second functional, once it is predicted to gain under 4 meV more in the first or 8 meV in the second, and that gain is counted. One that runs out of steps may have up to 50 meV left. The size correction (after Kumagai and Oba) uses a static permittivity of 7.4.", "Aligned by the mean electrostatic potential, HSE06's valence-band top lies 0.86 eV below r²SCAN's, and its conduction-band bottom 0.44 eV above r²SCAN's, whose gap is 6.43 eV with the supercell's settings. Unless it is said below, a deep level stays put while those edges move, so its depth changes by that edge's shift.", "The formation energies and levels are from single points in our DFT code with r²SCAN, at the same k-point, on the structures that VASP relaxed: the perfect cell's and the defect's at charges of +4, +3, +2, +1, 0, −1 and −2. The elements' energies are our DFT code's too, as the chemical potentials are. The structures, the spins, the orbitals that decide which states count and the relaxation that follows a capture are VASP's. So are r²SCAN's own gap and band edges above, and the energy by which the perfect crystal traps a carrier, which therefore compares only roughly with the energies here.", "At a charge of 0, it has 6 O at 1.93 Å and 3 C at 2.95 Å, where Y had 9 O at 2.35 to 2.55 Å and 3 C at 2.83 Å (of which 3 O are now 3.35 Å away), and lies 0.7 Å off the site. At a charge of −1, with three unpaired electrons and 92% of the atoms' spin on one Co, it has 6 O at 2.13 Å and 3 C at 2.98 Å, where Y had 9 O at 2.35 to 2.55 Å and 3 C at 2.83 Å (of which 3 O are now 3.16 Å away), and lies 0.5 Å off the site. At a charge of +1, with one unpaired electron and 69% of the atoms' spin on one Co and one O, it has 6 O at 1.78 to 1.94 Å and 3 C at 2.82 to 2.91 Å, where Y had 9 O at 2.35 to 2.55 Å and 3 C at 2.83 Å (of which 3 O are now 3.21 to 3.27 Å away), and lies 0.8 Å off the site, and 2 O atoms have moved 1.4 to 1.5 Å towards the defect's site. At a charge of +2, with two unpaired electrons and 71% of the atoms' spin on one Co and two O, it has 6 O at 1.79 to 1.93 Å and 3 C at 2.82 to 2.87 Å, where Y had 9 O at 2.35 to 2.55 Å and 3 C at 2.83 Å (of which 3 O are now 3.12 to 3.29 Å away), and lies 0.8 Å off the site, and 2 O atoms have moved 1.5 to 1.6 Å towards the defect's site. At a charge of −2, with two unpaired electrons and 93% of the atoms' spin on one Co, it has 6 O at 2.11 to 2.31 Å, where Y had 9 O at 2.35 to 2.55 Å and 3 C at 2.83 Å (of which 3 C are now 3.11 Å away and 3 O are now 3.27 Å away), and lies 0.7 Å off the site.", "At a charge of +4 it or the atoms near it can rearrange, but the best such structure that was found didn't come out stable: it has 7 O at 1.83 to 2.67 Å and 3 C at 2.58 to 2.93 Å, where Y had 9 O at 2.35 to 2.55 Å and 3 C at 2.83 Å (of which 2 O are now 2.76 to 3.55 Å away), and lies 0.8 Å off the site, and 3 O atoms have moved 1.3 to 1.6 Å off their sites, and two O have formed a bond of 1.49 Å.", "At a charge of +1 the defect can capture an electron from the conduction-band bottom, which frees 5.81 eV. The atoms then rearrange, by 13.6 amu^½ Å in mass-weighted distance, and give 0.93 eV to phonons, so the emission peaks at 4.88 eV. Of that relaxation, 0.40 eV is the correction for the cell's size, mostly for the ions' polarisation beyond it. The motion and its forces are only those within the cell. An atom moves by 1.5 Å or more, so that distance is too long if a like site lies nearer. By the forces that set off that motion, the phonons' mean energy is 97 meV, and so the Huang–Rhys factor is 9.6. That makes the band 0.71 eV wide at half its height in the cold, and 0.72 eV at 300 K. The two states' parabolas cross 6.4 eV up, which is the classical barrier to capture without light. Any error in HSE06's gap passes into these energies. One pair of parabolas doesn't describe so long a move, so the phonons' energy, the Huang–Rhys factor and the barrier can't be trusted. This isn't the light of a transition within Co's own d or f shells, which wasn't calculated. The electron is taken from its band's edge, though by this method it first traps itself in this crystal, by 1.74 eV, which would lower the zero-phonon line by as much. In our tests in GaN, this method's emission peaks were 0.15 to 0.9 eV too low.", "At a charge of +3 and −2 at least one starting structure didn't settle, or rearranged the whole cell, and is left out. Where Co has a partly filled d or f shell, its levels are less sure, since r²SCAN misplaces such a shell. At a charge of +4 a state with four unpaired electrons lay lowest in PBEsol, but had some of its charge in a band. So the one that was kept, with no unpaired electrons, may be an excited state, and that charge more stable than it seems. That near the valence-band top, and at so high a charge, (+3/+2) may not lie in the gap at all, given the error of the correction for the cell's size.", "O₂ is taken as no richer than at 1000 K and 1 bar, and all else is at 0 K. With the Fermi level near enough to the valence-band top, or less than 3.40 eV below the conduction-band bottom, its energy may be below zero, and if so it would form until it had pushed the Fermi level back.", "The size correction reaches 2.7 eV, so the energy at a charge of +4 is less sure. The level (+3/+2) lies inside r²SCAN's own valence band, and would leave the gap if it moved with that edge to HSE06's. By this method, the last hole at a charge of +3 and +2 is bound hardly more deeply, if at all, than one that traps itself in the perfect crystal, which gains 1.45 eV with its self-interaction avoided. So it may belong or pass to the host, and those charges may not be stable. By this method, the last electron at a charge of −2 is bound hardly more deeply, if at all, than one that traps itself in the perfect crystal, which gains 1.74 eV with its self-interaction avoided. So it may belong or pass to the host, and that charge may not be stable. Its structure at a charge of +3 isn't described here, and may differ by bonds that are broken or made. An electron that might trap itself beside it wasn't sought. Only the nearest neighbours are listed, so longer bonds may be left out. HSE06 often makes so wide a gap too narrow, by a few tenths of an eV or, in the widest, by over 2 eV, so levels may lie further from one edge or both than is given, and one just inside the true gap may be missed. The edges' error also passes into the formation energies of charged states, and of those with a shallow or localised carrier.", "At one or more charges, the potentials at the distant atoms, on which the correction for the supercell's size is aligned, disagree among themselves. So that correction is unusually uncertain there, and the values that it's likeliest to spoil aren't given."]}, "run_times": {"this_property": ["Our DFT code, r²SCAN single point (28 atoms, 3×3×3 k-mesh): 11 s on 4 vCPUs (AMD EPYC).", "Our DFT code, HSE06 single point with band energies (28 atoms, 3×3×3 k-mesh, bands at 3 k-points): 75 s on 16 vCPUs (AMD EPYC).", "Our DFT code, r²SCAN single point with band energies (28 atoms, 4×4×4 k-mesh, bands at 4 k-points): 17 s on 4 vCPUs (AMD EPYC).", "Our DFT code, r²SCAN DFPT Γ-point phonons, permittivity and Born charges with their ground state (28 atoms, 3×3×3 k-mesh, further k-points of its own for the field's response): 43 s on 16 vCPUs (AMD EPYC).", "pydefect, finite-size charge corrections, 45 runs: 1 to 4 s each on 4 vCPUs, summing to 1.9 min.", "Our DFT code, r²SCAN single point, 8 runs (112 atoms, 1 k-point): from 39 s to 3.9 min (spin-polarised, charged cell) on 4 vCPUs (Intel Xeon), summing to 18 min.", "Its runs, timed or not, include those on the perfect crystal, and any on an element, but not those behind its hull of competing phases."]}}